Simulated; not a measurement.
{"property": "core-level binding energies and their shifts (XPS)", "surface": "α-cristobalite SiO₂(101) with 4.9 single silanols per nm²", "species": "What this step leaves on the surface.", "step": "Co-reactant's ligand exchange, on α-cristobalite SiO₂(101) with 4.9 single silanols per nm²: first Sb(NMe₂)₃ binds at O–H and loses NMe₂ as HNMe₂; and in this step H₂O replaces the grafted group's NMe₂ with OH, releasing HNMe₂", "equation": "O–Sb(NMe₂)₂* + H₂O → O–Sb(NMe₂)(OH)* + HNMe₂", "notation": "A star marks what is bound to the surface. The atoms before a grafted atom count the surface's hydrogens that its ligands have taken, and it may be bonded to more. NMe₂ is dimethylamido.", "molecules": ["Sb(NMe₂)₃, tris(dimethylamido)antimony", "H₂O, water", "HNMe₂, dimethylamine"], "structure_from": "r²SCAN+rVV10 in our DFT code relaxed it, after a search with a learned potential. In that functional the step's energy is -0.30 eV, where a negative one is downhill. That doesn't show that the step occurs, and the product may have lower forms.", "series": ["Core levels after a step on α-cristobalite SiO₂(101) with 4.9 single silanols per nm²: first M(NMe₂)₃ binds at O–H and loses NMe₂ as HNMe₂; and in this step H₂O replaces the grafted group's NMe₂ with OH, releasing HNMe₂, changing the central atom M", "Core levels after a step on α-cristobalite SiO₂(101) with 4.9 single silanols per nm²: first SbL₃ binds at O–H and loses L as HL; and in this step H₂O replaces the grafted group's L with OH, releasing HL, changing the ligand L", "Core levels after a step on α-cristobalite SiO₂(101) with 4.9 single silanols per nm²: first Sb(NMe₂)₃ binds at O–H and loses NMe₂ as HNMe₂; and in this step HY replaces the grafted group's NMe₂ with Y, releasing HNMe₂, changing the molecule HY"], "slab": "The slab was cut from the bulk crystal, with two sheets of tetrahedra. Its lowest layers are held at the bulk's places, and their cut bonds are capped with H. Its top was annealed with the learned potential PET-MAD-S 1.6, and r²SCAN+rVV10 then chose among several forms. Here its cell has 65 O, 32 Si, 22 H, Sb, 2 C and N in all, on 1.63 nm², which makes 0.61 of the added species per nm².", "definition": "A binding energy is the energy that takes one electron out of that atom's core shell, with the other electrons relaxed and the nuclei held, as in the main line of an X-ray photoelectron spectrum (XPS). It counts from the clean face's vacuum level, with the substrate's own lines held where they are on the clean face, as spectra are aligned in practice. A measured spectrum counts from the sample's Fermi level, and so lies several eV lower, so it's the distances between the lines here, the substrate's included, that compare with one. A shift is this line less the other, so that a positive one is a higher binding energy. Its initial-state part is the change in the depth of the shell's Kohn–Sham level without a hole, and its final-state part is the rest, which is negative where the hole is better screened. Satellites, multiplets and vibrations are left out.", "method": "Plane-wave PAW DFT in VASP 6.6.1, in r²SCAN, HSE06 and PBEsol, all on that one structure, with a cutoff of 450 eV, real-space projectors, Gaussian smearing of 0.05 eV, the Γ point, and the Coulomb kernel cut off across the vacuum. The PAW files are O, Si_GW, H, Sb_d_GW, C and N_GW. Each energy is the difference of two self-consistent total energies, with and without the hole (ΔSCF). The hole is spherical and has no spin, and the rest of the core is frozen. The runs have no spin. The electron leaves the slab. Our own classical correction turns the thin slab, with a hole in every cell, into a thick solid with one hole. It treats the hole as a charge in a layered dielectric (after Komsa and Pasquarello, Phys. Rev. Lett. 110, 095505, 2013), whose permittivity is the slab's own answer to a field in r²SCAN. With a hole the bands' fillings are held, with few or no empty bands, so VASP's warnings of too few bands and of their order are expected. The energy is minimised until a step gains under 3 meV, or for at most 16 steps (twice, if those still gain over 30), in PBEsol from the ground state's orbitals, and then in each other functional from the last one's. That aims at the state which grows out of the ground state, though where the hole pulls an empty level down, electrons can drift into it. Charges are Bader's, from critic2, and count the hole's own. They're only a rough guide to a shift, since a hole makes its atom's basin swell, and the border between two atoms of one element moves easily. So a species' gain of Bader electrons overstates what the hole draws from the slab, most of all where its atom is bonded to the surface. A bond here is a distance within about 0.4 Å of the sum of two covalent radii.", "scale": "The calculation gives only differences, so each functional is made to match one measured line of each element, which no shift depends on: Sb 3d5/2 at 528.2 eV from the Fermi level in antimony (as given by the X-Ray Data Booklet), with HSE06 made to match r²SCAN on SbH3 gas instead; O 1s at 539.9 eV in H2O gas (as given by Ozaki et al., 2016); N 1s at 405.52 eV in NH3 gas (as given by Jana and Herbert, 2023); C 1s at 290.84 eV in CH4 gas (as given by Wang and Chong, 2025); Si 2p3/2 at 107.1 eV in SiH4 gas (our estimate from the 107.3 eV that Ozaki et al., 2016 give for Si 2p, which we take for the doublet's centre). ", "known_errors": "Our lab check was on OH, water and small molecules on oxides, half of them on TiO₂. r²SCAN missed 14 measured shifts between two lines of one element in one sample by 0.30 eV on average, or 11% of their mean size (HSE06 by 0.31 eV and PBEsol by 0.29 eV), and by 1.1 at most, and had the right sign in 14 of the 14 of 0.2 eV or more. It missed 4 distances between lines of unlike elements by 0.34 eV on average, or 0.16% (HSE06 by 0.26 eV and PBEsol by 0.53 eV), and by 0.5 at most. That met our own marks. It had no case like this one, with such a species on this sort of substrate, so these values' errors may be larger. The scale of Sb is set in a metallic crystal, and carries over to other materials less well. On such scales r²SCAN's binding energies of gases were off from measurements by -0.1 to +0.1 eV for Sn, -1.2 to -0.3 eV for Ti, -1.1 to -0.3 eV for Cr, +0.3 to +0.4 eV for Fe and +0.2 to +0.9 eV for Co (at most 0.3%), and no other element was tested. A distance between such a line and another element's has that error too, and shifts between like compounds should be surer. On the molecules by which we chose the PAW files, r²SCAN's shifts differed on average from those of all-electron PySCF, whose whole core relaxes, by 0.01 eV for Sb (0%; 3 molecules; 0.03 eV in the final-state part alone), 0.03 eV for O (2%; 8 molecules; 0.05 eV in the final-state part alone), 0.04 eV for N (1%; 8 molecules; 0.02 eV in the final-state part alone), 0.05 eV for C (1%; 10 molecules; 0.03 eV in the final-state part alone) and 0.18 eV for Si (7%; 6 molecules; 0.11 eV in the final-state part alone). In tests on a few insulators and semiconductors, a line moved by 0.03 eV on average and 0.16 at most with the holes twice as far apart, at the same coverage (21 holes, in PBEsol); by 0.03 eV on average and 0.10 at most with a thicker slab (9 holes, in PBEsol); by 0.01 eV on average and 0.08 at most with a finer k-mesh (15 holes, in PBEsol); by 0.03 eV on average and 0.13 at most with a cutoff of 600 eV and exact projectors (9 holes, in r²SCAN). Between our thin slabs of one compound, the distance of the substrate's own lines from each other varies by up to about 0.4 eV (0.7 in SrTiO₃). No shift of a surface species from a free molecule was checked against measurements, and such a one also has the error of the face's vacuum level. The lines are for this coverage, and include the field of the species in the other cells. In three PBEsol tests outside metals, a quarter of the coverage moved a line by 0.14 to 0.37 eV, or 14 to 27% of the species' change to the vacuum level. A line also depends on its structure: bonds 0.02 Å shorter moved one molecule's Hf 4f by 0.22 eV.", "doubts_on_the_structure": ["Each line's atom is described by its bonds in the structure that was used."], "substrate": {"about": "Its own lines are of a hole on one atom near the clean slab's middle, which is only 4 Å under its outermost atoms, moved by their initial-state shifts to the mean of that element's atoms there.", "binding_energy_eV": {"Si 2p3/2": {"r²SCAN": 108.64, "HSE06": 108.69, "PBEsol": 108.4}, "O 1s": {"r²SCAN": 537.97, "HSE06": 537.95, "PBEsol": 537.94}}, "electronic_permittivity_in_the_slab's_middle_in_r²SCAN": 2.2, "change_of_the_vacuum_level_from_the_clean_face's_in_r²SCAN_eV": -0.7}, "lines": [{"line": "Sb 3d5/2", "atom": "Sb1", "which_is": "Sb in C2H7NOSb, bonded to O and N, and to O of the surface", "atoms_like_it_with_itself": 1, "bond_lengths_ang": {"O": [1.98], "N": [2.04], "surface O": [1.95]}, "height_over_the_clean_face's_outermost_heavy_atom_ang": 1.4, "doubt": "Its energy was slow to settle, probably as electrons drifted into a level that the hole pulls down. So every functional's value may include some or all of that transfer, and a measured line may be split, or lie higher. ", "binding_energy_eV": {"r²SCAN": 536.56, "HSE06": 536.69, "PBEsol": 536.49}, "shifts": [{"from": "free Sb(NMe2)3's Sb bonded to 3 N", "eV": {"r²SCAN": 1.87, "HSE06": 1.89, "PBEsol": 1.82}, "initial-state_part_in_r²SCAN_eV": 2.09, "final-state_part_in_r²SCAN_eV": -0.22}], "in_r²SCAN": {"bader_charge_without_and_with_the_hole_e": [1.82, 2.18], "species'_gain_of_bader_electrons_with_the_hole": 0.22, "correction_for_the_hole's_images_already_included_eV": 2.21}}, {"line": "O 1s", "atom": "O2", "which_is": "O in C2H7NOSb, bonded to H and Sb", "atoms_like_it_with_itself": 1, "bond_lengths_ang": {"H": [0.97], "Sb": [1.98]}, "hydrogen_bonds": ["accepted from O, 1.72 Å from the H"], "height_over_the_clean_face's_outermost_heavy_atom_ang": 1.4, "doubt": "Its energy was slow to settle, probably as electrons drifted into a level that the hole pulls down. So every functional's value may include some or all of that transfer, and a measured line may be split, or lie higher. ", "binding_energy_eV": {"r²SCAN": 538.16, "HSE06": 538.12, "PBEsol": 538.21}, "shifts": [{"from": "the substrate's own line", "eV": {"r²SCAN": 0.18, "HSE06": 0.17, "PBEsol": 0.26}, "initial-state_part_in_r²SCAN_eV": 0.49, "final-state_part_in_r²SCAN_eV": -0.31}, {"from": "free H2O's O bonded to 2 H", "eV": {"r²SCAN": -1.74, "HSE06": -1.78, "PBEsol": -1.69}, "initial-state_part_in_r²SCAN_eV": 1.08, "final-state_part_in_r²SCAN_eV": -2.82}], "in_r²SCAN": {"bader_charge_without_and_with_the_hole_e": [-1.26, -0.8], "species'_gain_of_bader_electrons_with_the_hole": 0.16, "correction_for_the_hole's_images_already_included_eV": 2.2}}, {"line": "N 1s", "atom": "N3", "which_is": "N in C2H7NOSb, bonded to 2 C and Sb", "atoms_like_it_with_itself": 1, "bond_lengths_ang": {"C": [1.46, 1.47], "Sb": [2.04]}, "hydrogen_bonds": ["accepted from O, 1.90 Å from the H"], "height_over_the_clean_face's_outermost_heavy_atom_ang": 2.0, "doubt": "Its energy was slow to settle, probably as electrons drifted into a level that the hole pulls down. So every functional's value may include some or all of that transfer, and a measured line may be split, or lie higher. ", "binding_energy_eV": {"r²SCAN": 404.58, "HSE06": 404.63, "PBEsol": 404.78}, "shifts": [{"from": "free Sb(NMe2)3's N bonded to 2 C and Sb", "eV": {"r²SCAN": 1.27, "HSE06": 1.27, "PBEsol": 1.28}, "initial-state_part_in_r²SCAN_eV": 1.69, "final-state_part_in_r²SCAN_eV": -0.42}], "in_r²SCAN": {"bader_charge_without_and_with_the_hole_e": [-1.28, -1.19], "species'_gain_of_bader_electrons_with_the_hole": 0.15, "correction_for_the_hole's_images_already_included_eV": 2.26}}, {"line": "C 1s", "atom": "C4", "which_is": "C in C2H7NOSb, bonded to 3 H and N", "atoms_like_it_with_itself": 1, "bond_lengths_ang": {"H": [1.09, 1.1, 1.1], "N": [1.46]}, "height_over_the_clean_face's_outermost_heavy_atom_ang": 2.2, "doubt": "Its energy was slow to settle, probably as electrons drifted into a level that the hole pulls down. So every functional's value may include some or all of that transfer, and a measured line may be split, or lie higher. ", "binding_energy_eV": {"r²SCAN": 291.44, "HSE06": 291.44, "PBEsol": 291.47}, "shifts": [{"from": "free Sb(NMe2)3's C bonded to 3 H and N", "eV": {"r²SCAN": 0.53, "HSE06": 0.52, "PBEsol": 0.55}, "initial-state_part_in_r²SCAN_eV": 1.0, "final-state_part_in_r²SCAN_eV": -0.47}], "in_r²SCAN": {"bader_charge_without_and_with_the_hole_e": [0.3, -0.77], "species'_gain_of_bader_electrons_with_the_hole": 0.1, "correction_for_the_hole's_images_already_included_eV": 2.28}}, {"line": "C 1s", "atom": "C5", "which_is": "C in C2H7NOSb, bonded to 3 H and N", "atoms_like_it_with_itself": 1, "bond_lengths_ang": {"H": [1.09, 1.09, 1.1], "N": [1.47]}, "height_over_the_clean_face's_outermost_heavy_atom_ang": 3.0, "doubt": "Its energy was slow to settle, probably as electrons drifted into a level that the hole pulls down. So every functional's value may include some or all of that transfer, and a measured line may be split, or lie higher. ", "binding_energy_eV": {"r²SCAN": 291.87, "HSE06": 291.9, "PBEsol": 291.91}, "shifts": [{"from": "free Sb(NMe2)3's C bonded to 3 H and N", "eV": {"r²SCAN": 0.97, "HSE06": 0.97, "PBEsol": 1.0}, "initial-state_part_in_r²SCAN_eV": 1.37, "final-state_part_in_r²SCAN_eV": -0.4}], "in_r²SCAN": {"bader_charge_without_and_with_the_hole_e": [0.34, -0.79], "species'_gain_of_bader_electrons_with_the_hole": 0.1, "correction_for_the_hole's_images_already_included_eV": 2.34}}, {"line": "O 1s", "atom": "O6", "which_is": "surface O bonded to Si, and to Sb of the species", "atoms_like_it_with_itself": 1, "bond_lengths_ang": {"Si": [1.61], "species Sb": [1.95]}, "height_over_the_clean_face's_outermost_heavy_atom_ang": -0.4, "doubt": "Its energy was slow to settle, probably as electrons drifted into a level that the hole pulls down. So every functional's value may include some or all of that transfer, and a measured line may be split, or lie higher. ", "binding_energy_eV": {"r²SCAN": 537.2, "HSE06": 537.18, "PBEsol": 537.26}, "shifts": [{"from": "the substrate's own line", "eV": {"r²SCAN": -0.77, "HSE06": -0.78, "PBEsol": -0.68}, "initial-state_part_in_r²SCAN_eV": -0.06, "final-state_part_in_r²SCAN_eV": -0.71}], "in_r²SCAN": {"bader_charge_without_and_with_the_hole_e": [-1.46, -0.86], "correction_for_the_hole's_images_already_included_eV": 2.09}}], "agreement_of_the_functionals": {"shifts_whose_sign_they_agree_on": 7, "shifts_whose_sign_they_disagree_on": 0, "their_mean_span": "0.06 eV, or 6% of the shifts' mean size"}, "clean_face's_top_atoms'_binding_energies_in_r²SCAN_eV": ["O bonded to H and Si, 0.3 Å deep: 538.52", "O bonded to 2 Si, 1.3 Å deep: 538.13", "O bonded to 2 Si, 1.9 Å deep: 538.04", "O bonded to 2 Si, 2.9 Å deep: 537.98"], "structure": {"about": "In Å, with z along the outward normal. The atoms with lines are numbered, and the rest of the species and the slab's nearest atoms follow.", "cell_ang": [[12.857, 0.0, 0.0], [-2.052, 12.692, 0.0], [0.0, 0.0, 23.0]], "atoms": ["Sb1 0.00 0.00 0.00", "O2 1.89 -0.56 -0.04", "N3 0.37 1.93 0.53", "C4 1.73 2.40 0.80", "C5 -0.58 2.45 1.52", "O6 -0.02 0.51 -1.88", "H 2.42 2.06 0.04", "H 2.10 2.06 1.78", "H 1.73 3.49 0.80", "H -1.58 2.07 1.34", "H -0.62 3.54 1.44", "H -0.29 2.21 2.56", "H 2.03 -1.46 -0.38", "Si -0.09 -0.27 -3.29", "H 3.10 0.27 -0.92", "H -0.01 3.11 -0.91", "O 3.84 0.80 -1.28", "O 3.65 -2.78 -1.66", "O 0.56 0.74 -4.38", "O 0.74 -1.66 -3.22", "O -1.59 -0.70 -3.68", "O -0.39 3.91 -1.34", "H 4.50 -2.48 -1.32", "O 2.47 2.17 -3.14", "Si 1.32 2.18 -4.28", "Si 3.85 1.41 -2.76", "O -2.91 1.51 -3.30", "H -2.50 3.66 -1.49", "O 0.27 3.35 -3.88"]}, "run_times": ["the ground state of a slab in VASP, in PBEsol and then r²SCAN and then HSE06, with its answer to a field (123 atoms): 2,927 s on 16 vCPUs (Intel Xeon).", "a core hole of a slab in VASP, in PBEsol and then r²SCAN and then HSE06, 6 runs (123 atoms): 1,110 to 2,055 s each on 16 vCPUs (AMD EPYC, Intel Xeon)."]}